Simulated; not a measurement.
{"formula": "MoHS", "space_group": "P2_1/m", "property": "plasma frequency and Fermi velocity", "method": {"name": "r²SCAN+rVV10", "program": "The DFT code and BoltzTraP2 26.3.1", "known_error": "In our tests on 28 metals, its plasma frequencies missed the measured ones by 13% in the median and were mostly too high, most of all in the magnets Fe and FeSn, at 1.7 and 2.6 times the measured."}, "notes": ["BoltzTraP2 interpolated the bands from 1661 irreducible k-points. The sums over the Fermi surface are at 300 K, without spin–orbit coupling. The plasma frequency is Drude's, unscreened. All electrons are taken to have one mean free path λ, which isn't calculated. Correlations that make electrons heavier are left out."], "structure": {"cell": {"a": 4.761, "b": 3.108, "c": 6.057, "beta": 105.3}, "sites": [["Mo", "2e", 0.2368, 0.25, 0.0186], ["H", "2e", 0.6464, 0.25, 0.151], ["S", "2e", 0.8211, 0.25, 0.704]], "relaxed_in": "r²SCAN+rVV10", "starting_structure": "a calculated one from the Alexandria database"}, "values": {"plasma_frequency_eV": 3.05, "rms_fermi_velocity_1e5_m_per_s": 4.09, "resistivity_times_mean_free_path_1e-16_ohm_m2": 24.0, "lowest_plasma_frequency_eV": 0.93, "highest_plasma_frequency_eV": 4.11, "resistivity_times_mean_free_path_along_best_axis_1e-16_ohm_m2": 13.9, "resistivity_times_mean_free_path_along_worst_axis_1e-16_ohm_m2": 159}, "ground_state": {"method": "r²SCAN+rVV10", "program": "dft", "energy_above_hull_meV_per_atom": 85, "magnetic_order": "none"}, "notes_on_the_results": {"notes": ["The plasma frequency is 4.11 eV along b, 3.19 along a and 0.93 normal to the ab plane, with a root mean square of 3.05. On their own k-mesh, these sums have 0.31 states per eV and atom at the Fermi level.", "The resistivity times λ is 13.9 × 10⁻¹⁶ Ω m² along b, 21.4 along a and 159 normal to the ab plane, with a harmonic mean of 24.0."]}, "run_times": {"this_property": ["r²SCAN+rVV10 single point with band energies, 5 runs (6 atoms, 540 k-points): from 5 s (bands at 231 k-points) to 15 s (bands at 1,661 k-points) on 16 vCPUs (Intel Xeon), summing to 44 s.", "BoltzTraP2, band interpolation and Boltzmann transport, 3 runs (6 atoms, 2 bands): from 4 s (624 irreducible k-points) to 11 s (1,661 irreducible k-points) on 4 vCPUs (Intel Xeon), summing to 20 s.", "Together these used 13 vCPU-minutes."]}}